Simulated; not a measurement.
{"formula": "SrAu2Si2", "space_group": "I4/mmm", "property": "dilute substitutional solute", "of": {"solute": "Co"}, "method": {"name": "r²SCAN supercell, relaxed in a fixed cell and corrected for its strain", "program": "dft", "known_error": "In pure non-magnetic metals, plain r²SCAN missed 22 measured heats of solution by 0.13 eV on average and up to 0.5, 32 changes of volume by 0.6 Å³ and up to 3.8, with transition metals' the worst, and 18 bindings with a vacancy by 0.07 eV and up to 0.2, and all three heats at saturation were 0.3 to 0.7 eV too high; no compound was checked."}, "notes": ["One atom of Co took the place of one of Au or Si or Sr in a supercell of 50 atoms that repeats every 9.9 Å, and the atoms were relaxed in the fixed cell. Each of three unlike sites was calculated.", "The values leave out spin–orbit coupling."], "caution": "Some of these results are doubtful; see the notes after them.", "values": {"replaces": "Au", "heat_of_solution_from_its_element_eV": 0.16, "chemical_potential_of_the_replaced_atom_for_that_heat_from_its_element_eV": -0.38, "heat_of_solution_at_saturation_eV": 1.36, "change_of_volume_Å3_per_solute_atom": -7.5, "solute_moment_μB": 1.5}, "structure": {"cell": {"a": 4.429, "c": 10.126}, "sites": [["Sr", "2a", 0, 0, 0], ["Au", "4d", 0, 0.5, 0.25], ["Si", "4e", 0, 0, 0.3829]], "relaxed_in": "r²SCAN", "starting_structure": "a calculated one from the Materials Project"}, "ground_state": {"method": "r²SCAN", "program": "dft", "energy_above_hull_meV_per_atom": 7, "magnetic_order": "none"}, "notes_on_the_results": {"notes": ["Its heat of solution on Au is 0.16 eV, counted from ferromagnetic fcc Co (space group Fm-3m, lower in r²SCAN than its usual form). That is for the growth of the host that favours the solute most, with a chemical potential, counted from the element at 0 K, of −0.38 eV for Au, in equilibrium with elemental Si, solid SrAu₃Si (structure by analogy) and solid Sr₂AuSi₃ from OQMD. The heat would be 1.32 eV on Si and 2.45 eV on Sr, in the growth that favours each. At saturation the heat on Au is 1.36 eV, with chemical potentials, counted from the elements at 0 K, of −1.20 eV for Co and −0.38 eV for Au, in equilibrium with elemental Si, solid SrAu₃Si (structure by analogy), solid Sr₂AuSi₃ from OQMD and solid CoSi₂ from the Materials Project. That heat depends on how stable solid SrAu₃Si and solid Sr₂AuSi₃ really are, for which only a predicted structure was used. The higher the heat at saturation, the less dissolves. r²SCAN puts the magnetic metal Co too low in energy beside many of its compounds, so a heat that is counted from it may be some tenths of an eV too high, above all where the solute loses its moment.", "With the Co on Au, relaxing moves the nearest atoms: 4 Si by 0.16 Å inwards. The Co stays on the site, and as nearest neighbours has 4 Si at 2.43 Å. By the cell's stress and the host's bulk modulus, each atom of Co would shrink the crystal by 7.5 Å³, or 38% of a mean atom's volume. For the fixed cell's strain, 0.01 eV has been taken off its energy there. The Co has a moment of 1.48 μB. A real solute's may fluctuate or be screened, which this calculation can't show, and its size and heat depend on it. The cell has a net moment of 1.41 μB, along the solute's.", "On Si the Co would change the volume by +0.8 Å³, has a moment of 1.82 μB, and has 1 Si at 2.30 Å and 4 Au at 2.65 Å. On Sr it would change the volume by −3.2 Å³, ends 1.45 Å off the site, has a moment of 1.83 μB, and has 4 Si at 2.48 to 2.62 Å and 2 Au at 2.73 Å.", "No site between the atoms was calculated. Each cell was relaxed again after the Co had been pushed 0.3 Å off its place, so that no symmetry could hold it. That lowered the cell's energy by 0.78 eV for the lone Co on Sr, and the results above are for that form. A lower form may still have been missed. Zero-point motion and the entropy of vibrations are left out.", "The remaining notes are on the crystal's structure and ground state.", "Learned potentials relaxed some other structures of this formula and put them higher, and DFT didn't calculate them, so one may still be lower."]}, "run_times": {"this_property": ["Choice of a supercell: 3 s on 16 vCPUs (AMD EPYC).", "r²SCAN single point, 11 runs: from 23 s (5 atoms, 1,500 k-points) to 16 min (50 atoms, 150 k-points, spin-polarised) on 16 vCPUs (AMD EPYC), summing to 54 min.", "r²SCAN relaxation in a fixed cell, 13 runs (50 atoms, 18 k-points): from 26 s (4 steps) to 6.8 min (spin-polarised, 12 steps) on 16 vCPUs (AMD EPYC), summing to 26 min.", "Together these used 21 vCPU-hours.", "Its runs, timed or not, include those on the perfect crystal, but not any shared ones behind its elements' energies and its competing phases."]}}